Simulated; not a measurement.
{"formula": "C10H12F8", "space_group": "P2_1/c", "property": "refractive index and optical absorption", "method": {"name": "r²SCAN+rVV10 by independent particles, moved to HSE06's gap, without excitons, local fields, phonons or spin–orbit coupling", "program": "dft", "known_error": "In our tests on three crystals of molecules or rare-gas atoms the refractive index was 6 to 9% too high, partly because their relaxed cells are denser than the measured ones."}, "notes": ["The onsets rest on HSE06's gap, which is too narrow in such crystals, and leave out excitons, which lower a real edge and so take back much of that error, or reverse it. In our two tests, that gap lay 0.3 and 0.4 eV above the measured edge of absorption.", "The remaining notes are on the crystal's structure and ground state.", "In a crystal of molecules, the gap in r²SCAN+rVV10 was typically 35 to 45% narrower than by G₀W₀ in our tests."], "values": {"refractive_index_at_long_wavelengths": 1.52, "electronic_permittivity": 2.3, "refractive_index_at_589_nm": 1.52, "refractive_index_at_589_nm_by_polarisation": {"at 47° from a": 1.51, "along b": 1.53, "at 13° from c": 1.53}, "birefringence_at_long_wavelengths": 0.023, "birefringence_at_589_nm": 0.024, "abbe_number": 93, "onset_of_direct_absorption_at_1_per_μm_eV": 9.11, "onset_above_band_gap_eV": 0.3, "onset_of_direct_absorption_at_10_per_μm_eV": 10.47, "direct_absorption_at_589_nm_per_μm": 0, "efficiency_of_an_ideal_solar_cell_0.5_μm_thick_by_direct_absorption_percent": 0.0}, "structure": {"cell": {"a": 6.604, "b": 10.514, "c": 8.762, "beta": 123.44}, "sites": [["C", "4e", 0.0298, 0.1034, 0.2248], ["C", "4e", 0.2943, 0.0901, 0.3822], ["C", "4e", 0.3039, 0.008, 0.5319], ["C", "4e", 0.3927, 0.2221, 0.4607], ["C", "4e", 0.4378, 0.026, 0.3128], ["H", "4e", 0.1997, 0.579, 0.9689], ["H", "4e", 0.2164, 0.0581, 0.5897], ["H", "4e", 0.2635, 0.2241, 0.9757], ["H", "4e", 0.3404, 0.5588, 0.7351], ["H", "4e", 0.4365, 0.7149, 0.9069], ["H", "4e", 0.4471, 0.0888, 0.2178], ["F", "4e", 0.0009, 0.178, 0.0888], ["F", "4e", 0.0744, 0.0094, 0.8515], ["F", "4e", 0.106, 0.6562, 0.2195], ["F", "4e", 0.4388, 0.2077, 0.8472]], "relaxed_in": "r²SCAN+rVV10", "starting_structure": "a measured one from the Crystallography Open Database"}, "ground_state": {"method": "r²SCAN+rVV10", "program": "dft", "energy_above_hull_meV_per_atom": 176, "magnetic_order": "none"}, "notes_on_the_results": {"notes": ["Every transition is moved up by 1.20 eV, which makes the least direct gap 8.82 eV, as in HSE06. That is also its band gap, to within 0.02 eV.", "The transition across r²SCAN+rVV10's least direct gap, at Γ, is forbidden or nearly so: its Kane energy 2|p|²/m is under 0.01 eV. The first transition at that point whose mean Kane energy is 1 eV or more lies 1.90 eV higher.", "Some polarisation reaches 1 per μm at 9.04 eV, and at 9.32 eV all of them do, a spread of 0.29 eV. The first polarisation lies along b and the last at 60° from a, 90° apart.", "Up to 16 eV, the mean ε₂, smoothed by 0.1 eV, has peaks of 3.6 at 12.7 eV and 3.2 at 15.7 eV.", "The remaining notes are on the crystal's structure and ground state.", "Its volume ends 10% smaller than in the measured structure from which it began. The calculation leaves out thermal and zero-point expansion."]}, "run_times": {"this_property": ["HSE06 single point with band energies (60 atoms, 12 k-points, bands at 9 k-points): 28 s on 16 vCPUs (AMD EPYC).", "r²SCAN+rVV10 single point with independent-particle optics (60 atoms, 40 k-points, 263 bands, k·p interpolation between the k-points): 48 s on 16 vCPUs (AMD EPYC).", "r²SCAN+rVV10 single point with independent-particle optics (60 atoms, 40 k-points, 1 k-point for the optics, 111 empty bands): 18 s on 16 vCPUs (AMD EPYC).", "Together these used 25 vCPU-minutes."]}}